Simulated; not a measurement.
{"material": "amorphous Hf₄₅Sr₂₂Ta₂₂Ti₁₁ oxide", "family": "amorphous high-κ oxides", "design": {"base": "Hf", "second": "Ti", "second_percent": 11, "third": "Ta", "third_percent": 22, "fourth": "Sr", "fourth_percent": 22, "nitrogen": 0}, "nominal_atomic_percent": {"Hf": 15.57, "O": 65.4, "Sr": 7.61, "Ta": 7.61, "Ti": 3.81}, "method": "One cell of this glass, which learned potentials quenched from the melt and DFT then relaxed. One cell's values scatter about the glass's. Springs kept the hot anions from pairing. So fast a quench leaves more disorder than a real glass has, and the composition may really crystallise or unmix. VASP then calculated the cells in r²SCAN+rVV10 at one k-point, without spin. A cell counts as relaxed if no force is over 0.15 eV/Å. A learned potential proposes how the ions follow a strain or a field, and directions in which it slides are pinned. That can leave one cell's modulus a fifth too high. The moduli are Voigt's averages, an upper bound. Neighbours are counted within 1.32 times the cation's usual distance to its three nearest anions, and their means are over the cations. The mean bond length averages each kind of bond's median. The formation energy is from the elements' crystals and molecules, whose runs had their own cutoff and k-meshes, with no correction. The electrons' responses are plain r²SCAN's. The spectrum is of independent electrons on a finer mesh, with the empty bands raised by HSE06's shift. Tauc's line is fitted where α is 30,000 to 200,000 per cm, and no gap is given where it ends well below the cells' lowest transitions. The index is at 633 nm, from ε∞ in a finite field, with that spectrum's dispersion.", "check_against_measurements": {"summary": "Against measurements on dense films and bulk glasses of oxides and oxynitrides, this method's mean error, and its root-mean-square error in a change, were: density 1% low and 5% (45 cases); Young's modulus 18% low and 21% (29 cases); index 1% high and 3% (34 cases); dielectric constant κ 3% low and 37% (76 cases); Tauc gap 13% low and 23% (31 cases, and 1 with no value). Over amorphous materials of all sorts, they were 1% high and 2% for 50 bond lengths, and 1% high and 13% for 53 coordination numbers. No formation energy or thermal conductivity was compared.", "properties": {"density": {"bar": "met", "least_change_taken_as_resolved": "12%"}, "Young's modulus": {"bar": "missed, with an error in a change of 21% (23% among films), against a bar of 11% and 64% for predicting no change", "least_change_taken_as_resolved": "26%"}, "refractive index": {"bar": "missed, with an error in a change of 4.1% among films, against a bar of 3.5% and 19% for predicting no change", "least_change_taken_as_resolved": "7%"}, "dielectric constant κ": {"bar": "missed, with an error in a change of 37% (45% among films), against a bar of 15% and 90% for predicting no change", "least_change_taken_as_resolved": "57%"}, "Tauc gap": {"bar": "missed, with an error in a change of 23%, against a bar of 9% and 39% for predicting no change", "least_change_taken_as_resolved": "26%"}, "mean bond length": {"bar": "missed, with an error in a change of 2.7% among films, against a bar of 2% and 22% for predicting no change", "least_change_taken_as_resolved": "4%"}, "mean coordination number": {"bar": "missed, with an error in a change of 13% (15% among films), against a bar of 10% and 69% for predicting no change", "least_change_taken_as_resolved": "17%"}}}, "atoms_in_the_cell": {"Hf": 16, "O": 68, "Sr": 8, "Ta": 8, "Ti": 4}, "density_g_per_cm3": 7.136, "youngs_modulus_gpa": 83.891, "mean_coordination": 6.167, "mean_bond_length_angstrom": 2.211, "formation_energy_ev_per_atom": -3.461, "static_dielectric_constant": 15.254, "refractive_index": 1.985, "tauc_gap_ev": 4.721, "bulk_modulus_gpa": 75.639, "shear_modulus_gpa": 31.894, "electronic_dielectric_constant": 3.816, "hse06_gap_between_levels_at_gamma_ev": 4.65, "failures": [], "structure_from_the_learned_potential": {"cubic_cell_side_angstrom": 11.389, "positions_angstrom": {"Hf": [[0.366, 1.531, 10.138], [10.706, 9.097, 10.547], [3.26, 2.128, 0.166], [10.145, 0.08, 7.749], [9.031, 3.056, 10.226], [0.088, 11.334, 1.635], [3.594, 7.368, 7.526], [6.666, 3.884, 8.366], [6.789, 7.036, 6.993], [8.552, 9.528, 4.697], [5.729, 9.47, 9.791], [4.982, 4.607, 5.626], [10.158, 0.728, 4.562], [3.173, 3.465, 8.298], [5.084, 3.281, 2.628], [7.858, 6.747, 10.184]], "O": [[9.807, 1.415, 9.345], [2.244, 6.763, 5.977], [3.478, 1.801, 7.482], [10.581, 10.365, 3.346], [4.833, 4.631, 7.772], [5.302, 2.043, 0.772], [6.682, 11.298, 10.395], [6.227, 9.943, 4.236], [10.603, 1.571, 6.316], [10.065, 8.07, 4.538], [8.148, 9.002, 2.727], [11.122, 11.17, 11.046], [9.718, 7.359, 11.007], [1.969, 10.619, 1.779], [0.705, 0.516, 8.373], [1.043, 0.792, 3.755], [3.452, 11.3, 4.979], [7.01, 2.678, 2.803], [10.999, 3.347, 10.575], [6.036, 4.702, 1.312], [1.381, 8.506, 3.836], [8.969, 5.036, 11.089], [5.481, 7.884, 8.325], [8.425, 2.109, 0.6], [8.088, 0.093, 7.698], [4.323, 3.442, 10.101], [3.518, 3.915, 1.217], [10.107, 1.284, 2.395], [5.433, 9.403, 0.539], [9.304, 2.689, 4.315], [5.038, 2.871, 4.634], [8.234, 6.574, 8.266], [9.839, 4.231, 1.94], [0.936, 8.18, 10.036], [7.04, 2.362, 9.834], [7.445, 8.643, 10.067], [3.56, 1.759, 2.611], [0.592, 4.3, 4.692], [2.793, 9.042, 7.14], [5.212, 5.198, 3.627], [5.453, 10.858, 8.275], [6.947, 4.964, 6.41], [6.424, 5.211, 10.01], [3.05, 4.178, 6.078], [4.189, 6.366, 11.132], [1.211, 3.933, 7.744], [3.671, 9.041, 10.156], [11.094, 9.273, 1.219], [5.587, 7.77, 2.701], [7.634, 8.42, 6.016], [10.17, 10.41, 5.934], [2.21, 2.312, 9.828], [8.122, 5.819, 3.037], [8.284, 0.149, 4.574], [10.78, 6.754, 2.131], [10.346, 9.647, 8.674], [4.922, 6.775, 5.984], [3.476, 0.103, 11.134], [8.711, 3.934, 8.448], [7.465, 6.848, 0.908], [4.211, 10.234, 2.536], [6.333, 2.169, 7.389], [1.339, 5.735, 11.383], [11.118, 5.999, 6.91], [6.889, 11.338, 1.716], [2.584, 8.187, 0.986], [1.25, 1.696, 0.79], [2.556, 6.365, 8.911]], "Sr": [[0.958, 4.165, 1.85], [3.786, 8.42, 4.391], [9.426, 4.249, 6.112], [11.206, 5.489, 9.367], [2.985, 11.041, 8.523], [1.622, 1.854, 6.005], [0.236, 8.442, 6.569], [5.933, 0.732, 5.415]], "Ta": [[3.533, 9.808, 0.669], [9.193, 6.043, 1.381], [11.144, 8.48, 3.055], [1.272, 5.148, 6.174], [2.828, 0.216, 3.293], [8.845, 2.728, 2.507], [6.405, 9.608, 2.423], [2.396, 7.079, 10.773]], "Ti": [[6.808, 1.144, 0.346], [6.416, 6.173, 2.466], [6.757, 0.774, 8.595], [4.965, 4.792, 11.182]]}}, "structure_relaxed_by_dft": {"cubic_cell_side_angstrom": 11.35, "positions_angstrom": {"Hf": [[0.367, 1.536, 10.106], [10.63, 9.071, 10.505], [3.241, 2.129, 0.162], [10.119, 0.104, 7.723], [8.994, 3.051, 10.198], [0.067, 11.281, 1.621], [3.628, 7.288, 7.519], [6.62, 3.873, 8.353], [6.8, 7.007, 6.961], [8.536, 9.516, 4.657], [5.728, 9.427, 9.759], [4.984, 4.591, 5.61], [10.157, 0.743, 4.548], [3.146, 3.502, 8.293], [5.051, 3.264, 2.63], [7.826, 6.725, 10.153]], "O": [[9.776, 1.399, 9.335], [2.274, 6.729, 5.948], [3.459, 1.813, 7.516], [10.531, 10.323, 3.334], [4.811, 4.681, 7.76], [5.273, 2.035, 0.771], [6.619, 11.264, 10.343], [6.245, 9.903, 4.216], [10.587, 1.593, 6.312], [10.041, 8.038, 4.535], [8.151, 8.951, 2.685], [11.087, 11.107, 10.991], [9.678, 7.313, 11.0], [1.955, 10.573, 1.777], [0.727, 0.527, 8.346], [1.023, 0.792, 3.748], [3.43, 11.247, 4.978], [6.957, 2.62, 2.815], [10.952, 3.353, 10.546], [6.017, 4.664, 1.318], [1.396, 8.511, 3.847], [8.907, 5.02, 11.038], [5.504, 7.816, 8.33], [8.387, 2.108, 0.598], [8.06, 0.127, 7.645], [4.351, 3.418, 10.05], [3.499, 3.907, 1.204], [10.063, 1.278, 2.377], [5.414, 9.353, 0.534], [9.298, 2.696, 4.31], [4.997, 2.845, 4.629], [8.242, 6.546, 8.24], [9.777, 4.21, 1.918], [0.902, 8.138, 9.982], [7.009, 2.347, 9.797], [7.471, 8.652, 10.056], [3.525, 1.761, 2.588], [0.623, 4.274, 4.633], [2.855, 8.975, 7.105], [5.176, 5.17, 3.617], [5.442, 10.784, 8.217], [6.929, 4.928, 6.392], [6.404, 5.198, 9.985], [3.05, 4.16, 6.089], [4.174, 6.355, 11.092], [1.171, 3.916, 7.696], [3.655, 8.98, 10.115], [11.024, 9.234, 1.213], [5.543, 7.749, 2.712], [7.639, 8.407, 6.001], [10.152, 10.404, 5.899], [2.162, 2.436, 9.831], [8.079, 5.792, 3.039], [8.27, 0.174, 4.531], [10.751, 6.709, 2.151], [10.321, 9.621, 8.62], [4.94, 6.751, 5.958], [3.43, 0.102, 11.062], [8.667, 3.916, 8.418], [7.41, 6.826, 0.907], [4.213, 10.226, 2.513], [6.265, 2.169, 7.36], [1.324, 5.708, 0.004], [11.086, 5.996, 6.859], [6.895, 11.287, 1.687], [2.538, 8.159, 0.983], [1.23, 1.663, 0.785], [2.535, 6.286, 8.873]], "Sr": [[0.926, 4.136, 1.859], [3.79, 8.438, 4.441], [9.4, 4.245, 6.107], [11.154, 5.485, 9.321], [2.98, 10.969, 8.465], [1.651, 1.859, 5.989], [0.249, 8.425, 6.554], [5.937, 0.725, 5.381]], "Ta": [[3.508, 9.77, 0.66], [9.159, 6.025, 1.373], [11.119, 8.441, 3.049], [1.277, 5.13, 6.129], [2.812, 0.208, 3.282], [8.794, 2.706, 2.513], [6.398, 9.557, 2.394], [2.374, 7.054, 10.734]], "Ti": [[6.78, 1.146, 0.34], [6.38, 6.158, 2.458], [6.709, 0.774, 8.546], [4.947, 4.772, 11.154]]}}, "run_times": ["melt and quench on the learned potential PET-MAD-S 1.6 (with VASP's single points, to correct its pressure), 6 runs (101 to 104 atoms): 8,301 to 12,573 s each on 4 vCPUs (AMD EPYC).", "r²SCAN+rVV10 relaxation in VASP, 6 runs (101 to 104 atoms): 676 to 2,607 s each on 16 vCPUs (AMD EPYC).", "r²SCAN response to a field in VASP, 4 runs (102 to 104 atoms): 1,795 to 2,273 s each on 16 vCPUs (AMD EPYC, Intel Xeon).", "r²SCAN+rVV10 force constants in VASP, 4 runs (102 to 104 atoms): 958 to 1,618 s each on 16 vCPUs (AMD EPYC).", "r²SCAN+rVV10 elastic constants in VASP, 6 runs (101 to 104 atoms): 1,257 to 3,030 s each on 16 vCPUs (AMD EPYC, Intel Xeon).", "HSE06 levels in VASP, 4 runs (102 to 104 atoms): 266 to 382 s each on 16 vCPUs (AMD EPYC).", "r²SCAN optical spectrum in VASP, 4 runs (102 to 104 atoms): 720 to 1,767 s each on 16 vCPUs (AMD EPYC, Intel Xeon)."]}